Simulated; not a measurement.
{"material": "IrSn", "structure_type": "space group P6_3/mmc", "space_group": "P6_3/mmc (194)", "method": "Plane-wave PAW DFT, on a perfect, fully ordered crystal. r²SCAN, PBEsol and RPBE each relaxed it at 0 K within its space group, and searched its primitive cell for a lower electronic or magnetic state. Each keeps its own lattice. The main method is r²SCAN, whose lattice and moments any further method takes, with no such search. Spin–orbit coupling is left out unless it's named. Each film or square line is a flawless single crystal at 295 K, with the bulk's bands, and with walls that are assumed to scatter every electron diffusely. Grain boundaries, liners, surface states and confinement are left out, so the narrowest widths only show that model's limit. It's solved in the relaxation-time approximation, in which each state takes the transport time of the nearest patch of the Fermi surface in the bulk's full Boltzmann solution for scattering by phonons. A mean is over 192 evenly spread orientations, as for long grains in series.", "lab_check": "This model passed its lab check on elemental metals' films. With diffuse faces the main method differed from 16 measured rises in resistivity of thin single-crystal films, of 6 elemental metals and nearly all from one laboratory, by 39% on average (12 too low), where our limit for passing is 50%, and gave about half of the one magnet's. It differed from 12 less certain values by a factor of 1.5 on average. An earlier study of this model missed a stricter limit on more films. Lines are unchecked. No compound has a firm check.", "conventional_cell_by_method": {"r²SCAN": {"a_A": 3.9899, "c_A": 5.6338}, "PBEsol": {"a_A": 3.9813, "c_A": 5.5925}, "RPBE": {"a_A": 4.0596, "c_A": 5.6848}}, "primitive_cell_in_r²SCAN": {"vectors_A": [[3.9899, 0.0, 0.0], [-1.9949, 3.4553, 0.0], [0.0, 0.0, 5.6338]], "fractional_sites": [["Ir", 0.0, 0.0, 0.0], ["Ir", 0.0, 0.0, 0.5], ["Sn", 0.3333, 0.6667, 0.25], ["Sn", 0.6667, 0.3333, 0.75]]}, "largest_difference_from_a_fuller_solution_on_the_Cartesian_axes_at_5_to_20_nm_percent": {"r²SCAN": 6.1, "PBEsol": 6.5, "RPBE": 7.9, "r²SCAN with spin–orbit coupling": 5.6}, "widths_nm": [2, 3, 4, 5, 7, 10, 15, 20, 30, 50], "mean_resistivity_uohm_cm": {"r²SCAN": {"bulk": 10.5, "film": [36.0, 28.5, 24.5, 21.9, 18.9, 16.4, 14.5, 13.4, 12.4, 11.6], "line": [68.3, 49.5, 39.9, 34.1, 27.4, 22.3, 18.3, 16.3, 14.3, 12.7]}, "PBEsol": {"bulk": 10.3, "film": [35.2, 27.8, 23.9, 21.4, 18.5, 16.1, 14.2, 13.2, 12.2, 11.4], "line": [66.7, 48.3, 39.0, 33.3, 26.8, 21.8, 17.9, 15.9, 14.0, 12.4]}, "RPBE": {"bulk": 11.4, "film": [37.4, 29.7, 25.5, 22.9, 19.8, 17.3, 15.3, 14.3, 13.3, 12.5], "line": [70.0, 50.8, 41.1, 35.2, 28.4, 23.2, 19.2, 17.1, 15.1, 13.5]}, "r²SCAN with spin–orbit coupling": {"bulk": 13.5, "film": [40.8, 32.6, 28.3, 25.5, 22.2, 19.6, 17.5, 16.5, 15.4, 14.6], "line": [74.0, 54.2, 44.2, 38.1, 31.0, 25.7, 21.5, 19.4, 17.3, 15.7]}}, "least_and_most_of_the_orientations_tried_in_r²SCAN_uohm_cm": {"film": {"5 nm": [15.4, 34.3], "10 nm": [12.1, 25.7], "20 nm": [10.1, 20.7]}, "line": {"5 nm": [24.5, 54.2], "10 nm": [16.8, 35.5], "20 nm": [12.4, 25.6]}}, "by_top_face_in_r²SCAN_uohm_cm": {"(0001), with the current along [11-20]": {"film": {"5 nm": 18.9, "10 nm": 13.3, "20 nm": 10.4}, "line": {"5 nm": 29.5, "10 nm": 18.5, "20 nm": 13.0}}, "(0001), with the current at right angles to [11-20]": {"film": {"5 nm": 18.9, "10 nm": 13.3, "20 nm": 10.4}, "line": {"5 nm": 26.9, "10 nm": 17.2, "20 nm": 12.4}}, "(10-10), with the current along [-12-10]": {"film": {"5 nm": 19.2, "10 nm": 13.8, "20 nm": 10.8}, "line": {"5 nm": 29.5, "10 nm": 18.5, "20 nm": 13.0}}, "(10-10), with the current at right angles to [-12-10]": {"film": {"5 nm": 34.3, "10 nm": 25.7, "20 nm": 20.7}, "line": {"5 nm": 54.2, "10 nm": 35.5, "20 nm": 25.6}}, "(11-20), with the current along [0001]": {"film": {"5 nm": 33.8, "10 nm": 25.4, "20 nm": 20.6}, "line": {"5 nm": 54.2, "10 nm": 35.5, "20 nm": 25.6}}, "(11-20), with the current at right angles to [0001]": {"film": {"5 nm": 15.4, "10 nm": 12.1, "20 nm": 10.2}, "line": {"5 nm": 26.9, "10 nm": 17.2, "20 nm": 12.4}}, "(10-11), with the current along [-12-10]": {"film": {"5 nm": 18.3, "10 nm": 13.2, "20 nm": 10.5}, "line": {"5 nm": 29.3, "10 nm": 18.3, "20 nm": 12.8}}, "(10-11), with the current at right angles to [-12-10]": {"film": {"5 nm": 28.1, "10 nm": 20.9, "20 nm": 17.1}, "line": {"5 nm": 45.5, "10 nm": 29.6, "20 nm": 21.4}}}, "mean_resistivity_of_a_10_nm_line": {"range_across_methods_as_percent_of_their_mean": 17.0, "over_copper's_in_the_same_functional": {"r²SCAN": 2.75, "PBEsol": 2.72, "RPBE": 2.68, "r²SCAN with spin–orbit coupling": 3.16}}, "mean_resistivity_of_a_5_nm_line": {"range_across_methods_as_percent_of_their_mean": 13.0, "over_copper's_in_the_same_functional": {"r²SCAN": 2.35, "PBEsol": 2.32, "RPBE": 2.28, "r²SCAN with spin–orbit coupling": 2.62}}, "run_times": ["r²SCAN relaxation of the crystal, with a search for lower electronic states, in the DFT code (4 atoms): 77 s on 32 vCPUs (Intel Xeon).", "PBEsol relaxation of the crystal, with a search for lower electronic states, in the DFT code (4 atoms): 33 s on 32 vCPUs (Intel Xeon).", "RPBE relaxation of the crystal, with a search for lower electronic states, in the DFT code (4 atoms): 22 s on 32 vCPUs (AMD EPYC).", "r²SCAN phonons and phonon-limited resistivity, in the DFT code (4 atoms): 1,150 s on 32 vCPUs (Intel Xeon).", "PBEsol phonons and phonon-limited resistivity, in the DFT code (4 atoms): 741 s on 32 vCPUs (Intel Xeon).", "RPBE phonons and phonon-limited resistivity, in the DFT code (4 atoms): 489 s on 32 vCPUs (Intel Xeon).", "r²SCAN with spin–orbit coupling phonons and phonon-limited resistivity, in the DFT code (4 atoms): 3,794 s on 32 vCPUs (AMD EPYC 9755)."]}